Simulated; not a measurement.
{"film": "amorphous In–Ga–Zn oxide (In:Ga:Zn = 1:1:2)", "defect": "an oxygen vacancy", "method": "Plane-wave PAW DFT in VASP 6.6.1, with the potentials In_d, Ga_d_GW, Zn, O and H, at 450 eV, in a periodic amorphous cell of about 72 metal atoms, made self-consistent at the one k-point (¼, ¼, ¼). Each run begins with a rough one in PBEsol, which in a charged cell gives a BRMIX warning, as it starts from neutral atoms. Every run is a single point at a structure that r²SCAN relaxed in our DFT code, in a cell that a learned potential had quenched. A defect's structure is a minimum from a search about one site. It needn't be the lowest there, nor its charge the stable one. The cell has one defect for about 100 O, and a uniform background cancels any charge. Its O are matched to the perfect film's by the least movement, which also names any vacant site, and a distance from the defect is from the nearest of that site and its H. r²SCAN and LAK are meta-GGAs, and HSE06 is a screened hybrid. A quadrupole coupling, as NMR sees it, is C_Q = eQV_zz/h, where V_zz is the largest principal value in size of the electric field gradient at the nucleus, with the atoms at rest and no spin. η is that tensor's asymmetry, from 0 to 1, and near 1 the sign of C_Q means little. Q is 2.85783 for ²H, −25.58 for ¹⁷O, 772 for ¹¹⁵In, 107 for ⁷¹Ga and 122 for ⁶⁷Zn, in mb (Pyykkö, Mol. Phys. 116, 1328, 2018), the last good to 8%. The cores are frozen, so their polarisation is left out. The atoms described are any H, any hydroxyl's O, the nearest metal to any H on metal and, where electrons are trapped, the nearby metal or pair of metals whose spheres gain most s electrons in r²SCAN. Beside an H, those must also match the metals that hold the electrons in our DFT code. If that leaves no O or no metal, the most changed one is added, which is that within 4 Å whose 1s level the defect moves most, up or down. In, Ga and Zn count as bonded to O within 2.65, 2.35 and 2.5 Å, and to H within 2.45, 2.2 and 2.25, and H to O within 1.3.", "film's_making": "The film is modelled by 8 cubic, periodic and stoichiometric cells of 162 atoms, with no surface and no hydrogen of their own. A learned potential cooled each from a melt, at 30 K/ps from 1,900 to 700 K, at no pressure. Most compositions were cooled more slowly, but those like this one then tend to crystallise. r²SCAN relaxed the cells to zero pressure, though a cube keeps a shear stress of about 1 GPa, and aged them: it put a vacancy (neutral, and +2) or a proton at each O, or a hydride beside each metal atom, relaxed, undid that and relaxed again, and kept any form that was over 0.04 eV lower with no O–O or metal–metal bond. A wider search can still find lower ones. A sputtered or ALD film isn't made so, and its structure may differ.", "known_errors": "Against PySCF's r²SCAN with all electrons in 11 small molecules, the gradients at In, Ga and Zn were on average 10 to 12% too small with the usual potentials, and 2 to 4% with semicore ones, which free the next s and p shells. With either they were about 4% too small at O, and 3% too large at H. In four cells of amorphous InGaZnO₄, semicore potentials raised In's by 10%, Ga's by 9% and Zn's by 4%. No value here is corrected for that. In five defects' cells with the usual potentials, a cutoff of 600 eV or four k-points moved an element's in r²SCAN by under 1% on average. No larger cell was tried, and no second code has repeated a film.", "lab_check": "Against seven measured couplings of Zn, Ga and O in crystalline oxides and hydroxides, r²SCAN's median miss was 20%, which misses our bar of 15%, LAK's 20% and HSE06's 18%. r²SCAN's were 20 to 26% too small at three Ga, 43% at the one Zn, and up to 17% too large at three O. With semicore potentials, which we tried afterwards, its median miss was 18%. We found none at In or H, or in a film.", "series": "Quadrupole couplings: oxygen vacancies in amorphous In–Ga–Zn oxide (In:Ga:Zn = 1:1:2)", "cell": {"name": "cell 7, site 89", "atoms_with_no_defect": "In18 Ga18 Zn36 O90", "side_Å": 12.91, "film's_density_g/cm³": 5.67}, "charge": "0", "metals_about_the_vacant_site_in_the_perfect_film": "In2Ga", "atoms_within_4_Å_of_the_defect_or_described_below,_by_their_numbers_in_this_cell,_xyz_in_Å": "the vacant site: 0.00 0.00 0.00; Ga 27: -1.48 -0.17 0.42; In 17: 0.83 1.26 0.75; In 6: 0.41 0.04 -2.18; O 117: -1.62 -0.40 -1.70; O 75: 1.68 1.57 -1.47; O 151: -2.07 -2.01 0.36; O 83: -2.72 1.27 0.21; O 132: -1.97 -0.22 2.33; O 135: 0.73 0.70 2.92; O 99: 1.11 -2.00 -2.11; O 76: -0.39 3.06 0.56; O 91: 2.91 0.99 1.09; Ga 23: -0.46 -0.64 3.25; Ga 19: -1.93 2.85 -0.41; O 149: 0.08 -2.39 2.58; Zn 51: -2.74 -1.97 -1.44; Ga 30: -1.21 -3.16 1.49; O 80: -1.64 2.51 -2.21; Zn 62: -2.95 1.05 -2.20; Zn 37: 3.25 -0.67 2.14; In 9: 0.09 -3.64 -1.58", "nuclei": [{"nucleus": "¹⁷O of atom 151", "is": "the most changed O within 4 Å", "neighbours_(and_how_many_O_each_metal_has)": "Ga at 1.82 Å (4 O), Zn at 1.93 Å (4 O), Ga at 1.93 Å (4 O)", "from_the_defect_Å": 2.91, "in_the_perfect_film": "Ga at 1.85 Å (4 O), Ga at 1.87 Å (4 O), Zn at 1.90 Å (4 O)", "moved_from_there_Å": 0.16, "in_the_perfect_film_in_r²SCAN": {"C_Q_MHz": 5.37, "η": 0.85}, "C_Q_MHz": {"r²SCAN": 5.18, "LAK": 4.86, "HSE06": 5.35}, "η": {"r²SCAN": 0.71, "LAK": 0.71, "HSE06": 0.72}}, {"nucleus": "¹¹⁵In of atom 17", "is": "a metal with a share of the trapped electrons", "neighbours": "O at 2.13, 2.18, 2.24 and 2.39 Å; nearest metal Ga at 2.73 Å", "from_the_defect_Å": 1.68, "in_the_perfect_film": "O at 2.10, 2.10, 2.13, 2.26, 2.33 and 2.54 Å; nearest metal Zn at 3.22 Å", "moved_from_there_Å": 0.45, "s_electrons_gained_in_r²SCAN": 0.12, "in_the_perfect_film_in_r²SCAN": {"C_Q_MHz": -246, "η": 0.26}, "C_Q_MHz": {"r²SCAN": -233, "LAK": -237, "HSE06": -248}, "η": {"r²SCAN": 0.25, "LAK": 0.25, "HSE06": 0.26}}], "other_atoms_within_4_Å": {"columns": "the atom (and its neighbours), its distance from the defect in Å, C_Q in MHz in the perfect film in r²SCAN, the same here in r²SCAN, LAK and HSE06, and η here in r²SCAN", "rows": ["Ga 27 (4 O) 1.55 18.9 6.0 6.5 6.3 0.81", "In 6 (4 O, was 5 O) 2.22 282 247 242 263 0.15", "O 117 (InGaZn2, was InZn3) 2.39 2.56 -3.83 -3.65 -4.03 0.10", "O 75 (In2Zn2) 2.72 -2.21 -3.73 -3.38 -3.97 0.66", "O 83 (Ga2Zn2, was Ga2Zn) 3.01 4.39 3.12 2.94 3.26 0.81", "O 132 (Ga2Zn) 3.06 5.37 5.26 4.88 5.44 0.60", "O 135 (InGaZn) 3.09 5.50 5.06 4.67 5.24 0.33", "O 99 (In3) 3.12 4.51 4.76 4.37 5.01 0.40", "O 76 (InGaZn) 3.14 5.39 5.17 4.77 5.39 0.35", "O 91 (In2Zn2) 3.26 -2.55 2.01 1.86 2.15 0.79", "Ga 23 (4 O) 3.35 21.1 24.0 23.9 25.0 0.23", "Ga 19 (4 O) 3.47 -6.6 -10.3 -10.1 -10.7 0.24", "O 149 (InGa2Zn) 3.52 3.14 3.12 2.93 3.18 0.50", "Zn 51 (4 O) 3.67 27.9 22.6 23.0 23.3 0.89", "Ga 30 (4 O) 3.70 -10.6 -13.8 -13.7 -14.5 0.85", "O 80 (InGaZn) 3.72 4.51 3.83 3.64 3.99 0.42", "Zn 62 (5 O, was 3 O) 3.83 49.6 25.9 26.5 26.4 0.78", "Zn 37 (4 O) 3.94 21.1 19.1 19.7 19.5 0.58", "In 9 (4 O) 3.97 224 272 269 289 0.82"]}, "run_times": ["r²SCAN ground state, with core levels and field gradients, in VASP, 2 runs (161 to 162 atoms): 546 to 710 s each on 16 vCPUs (AMD EPYC).", "LAK ground state, with core levels and field gradients, in VASP (161 atoms): 825 s on 16 vCPUs (AMD EPYC).", "HSE06 ground state, with core levels and field gradients, in VASP (161 atoms): 3,280 s on 16 vCPUs (AMD EPYC)."]}